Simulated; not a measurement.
{"step": "Ru(acac)2(CO)2* → Ru(acac)(CO)2* + acac*", "covered_by": "CH3*, 8 in the cell, or 5.0 a nm²", "abbreviations": {"acac": "acetylacetonate, C5H7O2"}, "face": "Ru(0001)", "about": "Part of a network of reactions for the thermal atomic layer deposition of Ru on itself. The slab was cut from the crystal at rev-vdW-DF2's lattice (a = 2.711, c = 4.276 Å), and is 6.4 Å thick, with its lowest 50% of atoms held. In rev-vdW-DF2's tests of this slab with Cl, CO and an adatom, a finer k-mesh than the energies' moved an energy of adsorption by up to 0.01 eV (0.5%), a wider cell (where the site was the same) by 0.01 eV (0.6%), and more held layers by 0.07 eV (3.3%), where the percentages are of those energies' mean size.", "method": "Plane-wave PAW DFT in our DFT code. rev-vdW-DF2 made the structures and vibrations, from starts that learned potentials proposed, and r²SCAN+rVV10, optB88-vdW and RPBE are single points on those structures. optB88-vdW is close kin to rev-vdW-DF2, so their agreement shows little. RPBE has no dispersion, so it binds large fragments too weakly, to the slab and to each other. A star marks what is adsorbed. Energies are electronic, with no zero-point energy unless they say so. PET-MAD ran with D3 dispersion. The slab is Ru100, with its lowest 50 atoms held, in a cell of 1.59 nm² by 27.5 Å, with a dipole correction. Its k-mesh is 2×2 shifted for structures and 3×3 shifted for energies, which are extrapolated from a Gaussian smearing of 0.2 eV. Each energy had a search for lower electronic states. rev-vdW-DF2's also tested for a magnet, and the other methods have spin only where it found one. In a bond or a structure the slab's atoms are marked (s) and the layer's (l), and z is from the slab's highest atom under the layer alone. Atoms count as bonded within 1.22 times the sum of their covalent radii plus 0.1 Å, and hollows of different stacking aren't told apart. Wavenumbers are with the slab held still, so by the reduced mass the stretch of a bond to one of its atoms is too low, by up to about half where that atom is much the lighter. The layer is held still too, so the stretch of a heavy atom's bond to one of its light atoms can be several times too low. The layer's copies are spectators, and whatever the equation names is added to them. Every structure has that same count, which stay whole on the slab but are arranged anew, and its energy is taken against the layer alone, as its own search arranged it, which needn't be the lowest way. What is added can squeeze the spectators into the rest of a small cell, which can cost more than on a wide face at this coverage. Only a metal atom that is added, bare or in a complex, may bond to spectators, and not if one of its ligands is their like. Any other bond to one counts as another species, and so as another step. Whether such a layer would form, or last at a process's temperature, isn't tested here. Each reactant and product is at its lowest found, in a cell of its own with the whole layer. But Ru(acac)2(CO)2* was sought by landing the free molecule, so a lower form may lie behind a barrier. A path may pass through such a form, and the values still count from the given one.", "the_layer_alone_in_rev-vdW-DF2": {"copies_by_their_bonds": {"C to 3 Ru": 8}}, "search": "The learned potential PET-MAD began 32 scans, tried tops in 128 further arrangements of the spectators, and refined the lowest. DFT tried 3 of its lowest paths, and a lower one may exist. Moves between sites, of the spectators too, are taken to be faster than the step.", "known_errors": ["Against 15 barriers of small molecules on Ru, Rh, Ir and NiAl, derived from measurements (three are those of functionals that match molecular beams, one of them RPBE), the mean absolute error was 0.41 eV (46% of the mean size) in rev-vdW-DF2, 0.50 (55%) in r²SCAN+rVV10, 0.35 (39%) in optB88-vdW and 0.16 (18%) in RPBE. On average rev-vdW-DF2 put the 7 from the gas 0.56 eV (77%) too low, the 5 splittings on the surface 0.29 eV (31%) too low and the 3 recombinations 0.28 eV (22%) too high. In rev-vdW-DF2, 29 differences between them of over 0.2 eV (0.87 on average) were 58% off, and 86% had the right sign. So rev-vdW-DF2 missed our pass mark (0.2 eV and 25%, with differences under 50% off and 85% right in sign). RPBE met it. Trends between faces are barely tested. No measured case had a halogen, a precursor or a large ligand, or was on Mo or a silicide.", "In all 26 whole reactions that were checked against tabulated enthalpies (of metal halides, carbonyls and RuO₄), all four methods put the way from the gaseous precursor to the film too far uphill, by a mean 1.6 to 1.9 eV a molecule (47% to 57% of the mean size). Their spread doesn't show this error, and how it's shared among the steps is unknown.", "That check is of clean faces. Among spectators only two values were checked, water's binding among O on Ru and CO's barrier to burning among O on Rh (with 0.44 of a layer, against the measured 0.5), and the mean absolute error was 0.18 eV (20% of the mean size) in rev-vdW-DF2, 0.33 (37%) in r²SCAN+rVV10, 0.18 (21%) in optB88-vdW and 0.27 (30%) in RPBE. These are too few for a pass.", "A lower arrangement may exist. A fragment that is no step's reactant has seldom had such a start.", "Of 161 random states and tops on covered faces, a search twice as long from another seed found one lower by over 0.1 eV for 29 (18%), by 1.12 eV at most, and only a higher one for 25. It found one for 1 of the 2 that had none.", "In 14 random cases with no spin in the narrower cells, VASP's r²SCAN+rVV10 gave the saddles' heights over their two ends within 0.008 eV of this program's on average (1.0% of their mean size), and 0.04 eV at worst."], "outcome": "The top is a saddle that was converged on DFT's forces, with a negative curvature along its mode. DFT relaxations from its two sides gave the structures before and after it. Those could stop at 0.05 eV/Å, so either may be a shelf and no true minimum.", "top_above_the_reactants_eV": {"covered": {"rev-vdW-DF2": 1.43, "r²SCAN+rVV10": 1.55, "optB88-vdW": 1.48, "RPBE": 1.2, "range": "0.35 eV, 25% of their mean size (0.12 eV without RPBE)"}, "clean": {"rev-vdW-DF2": 0.7, "r²SCAN+rVV10": 0.76, "optB88-vdW": 0.62, "RPBE": 0.78}}, "top_above_the_free_molecule_eV": {"covered": {"rev-vdW-DF2": -0.11, "r²SCAN+rVV10": -0.49, "optB88-vdW": -0.46, "RPBE": 3.5, "range": "3.99 eV, 350% of their mean size (0.38 eV without RPBE)", "signs": "differ, but only by RPBE's"}, "clean": {"rev-vdW-DF2": -2.18, "r²SCAN+rVV10": -2.94, "optB88-vdW": -2.14, "RPBE": 1.31}}, "rise_of_the_top_from_the_clean_face_eV": {"rev-vdW-DF2": 2.07, "r²SCAN+rVV10": 2.45, "optB88-vdW": 1.68, "RPBE": 2.19, "range": "0.77 eV, 37% of their mean size (0.77 eV without RPBE)", "signs": "agree"}, "rates": {"about": "By transition-state theory, at kT/h over the highest in free energy of the top and the two sides, with no tunnelling, diffusion or count of equivalent paths. Where two fragments meet, a constant is per site, and is to be multiplied by both coverages. The adsorbate's atoms vibrate harmonically on a rigid slab, with imaginary modes and those under 50 cm⁻¹ raised to that, which understates the entropy of what is loosely bound. They leave out the layer's own vibrations and the entropy of its arrangements. The products apart have no energy here, so no rise to them is counted.", "°C": [200, 300, 400], "forward": {"rev-vdW-DF2_zero_point_change_to_the_top_eV": -0.05, "rev-vdW-DF2_prefactor_over_the_top_at_300_°C_per_s": "4.1e+13", "log10_rate_constant_per_s": {"rev-vdW-DF2": [-1.2, 1.5, 3.3], "r²SCAN+rVV10": [-2.5, 0.4, 2.4], "optB88-vdW": [-1.7, 1.1, 3.0], "RPBE": [1.3, 3.5, 5.1], "range": [3.8, 3.1, 2.7], "range_without_RPBE": [1.3, 1.1, 0.9]}}, "from_the_gas": {"about": "Of an ideal gas that is trapped at every collision, and then either leaves or takes this step, on 15 sites a nm². It assumes a free way to where the path begins, which may be a ready hole in the layer, so the real chance may be orders of magnitude lower.", "collisions_per_site_and_s_at_10_Pa": [4300.0, 3900.0, 3600.0], "log10_chance_per_collision_if_the_way_in_is_free": {"rev-vdW-DF2": [-6.7, -6.9, -7.1], "r²SCAN+rVV10": [-2.7, -3.6, -4.2], "optB88-vdW": [-3.0, -3.9, -4.4], "RPBE": [-45.1, -38.6, -34.1], "range": [42.4, 35.0, 29.9], "range_without_RPBE": [4.0, 3.3, 2.9]}}}, "in_rev-vdW-DF2": {"apart": {"Ru(acac)2(CO)2*": "Ru to 1 Ru; C to 1 Ru (×4); O to 1 Ru (×2)"}, "along_the_path": {"before": {"eV_against_the_top_on_the_structures_mesh": -1.26, "parting_Ru1–O15_Å": 2.15, "bonded": "Ru to 1 Ru; O to 1 Ru (×3); C to 1 Ru (×2); C to 2 Ru"}, "top": {"eV_against_the_top_on_the_structures_mesh": 0.0, "parting_Ru1–O15_Å": 2.82, "bonded": "Ru to 2 Ru; O to 1 Ru (×3); C to 1 Ru (×2); C to 3 Ru"}, "after": {"eV_against_the_top_on_the_structures_mesh": -0.1, "parting_Ru1–O15_Å": 3.18, "bonded": "Ru to 3 Ru; O to 1 Ru (×2); C to 1 Ru (×2); O to 2 Ru; C to 3 Ru"}}, "at_the_top": {"bonds_to_the_slab_Å": {"Ru1–Ru(s)": [2.7, 3.04], "O7–Ru(s)": [2.11], "C8–Ru(s)": [2.23], "C10–Ru(s)": [2.31], "O15–Ru(s)": [2.1], "C32–Ru(s)": [2.14, 2.22, 2.26], "O33–Ru(s)": [2.12]}, "own_bonds_Å": {"C2–C6": 1.51, "C6–O7": 1.26, "C6–C8": 1.45, "C8–C10": 1.46, "C10–C11": 1.52, "C10–O15": 1.33, "C16–C20": 1.51, "Ru1–O21": 2.2, "C20–O21": 1.27, "C20–C22": 1.41, "C22–C24": 1.4, "C24–C25": 1.51, "Ru1–O29": 2.13, "C24–O29": 1.28, "Ru1–C30": 1.8, "C30–O31": 1.17, "Ru1–C32": 1.96, "C32–O33": 1.27}, "bader_charge_e": -1.37, "bader_charges_e": {"Ru1": 0.9, "C2": 0.01, "C6": 0.84, "O7": -1.12, "C8": -0.14, "C10": 0.56, "C11": 0.01, "O15": -1.05, "C16": 0.01, "C20": 0.79, "O21": -1.11, "C22": -0.06, "C24": 0.75, "C25": 0.02, "O29": -1.09, "C30": 0.91, "O31": -1.14, "C32": 0.35, "O33": -1.06}, "work_function_eV": {"the_layer_alone": 3.79, "with_it": 3.75}, "wavenumbers_cm-1": "82i 36 59 61 63 73 81 91 98 103 107 123 137 139 149 158 171 182 194 208 211 216 224 231 235 251 262 299 323 387 390 397 411 430 447 453 460 485 526 534 548 552 557 592 623 637 653 761 797 882 921 923 928 971 982 990 998 1004 1004 1010 1013 1134 1175 1181 1250 1256 1318 1328 1331 1341 1342 1371 1392 1406 1408 1410 1416 1421 1427 1432 1445 1487 1509 1558 1890 2906 2931 2946 2951 2963 2998 3006 3015 3020 3037 3047 3048 3051 3111", "to_the_nearest_spectators_Å": ["O29–H(l) 2.03", "H9–H(l) 2.04", "H14–H(l) 2.07"], "structure_Å": "Ru1 0.00 0.00 2.54; C2 4.09 0.98 3.95; H3 3.27 1.34 4.59; H4 4.73 0.29 4.51; H5 4.68 1.87 3.66; C6 3.48 0.36 2.72; O7 2.65 1.09 2.10; C8 3.89 -0.96 2.28; H9 4.82 -1.26 2.76; C10 3.04 -2.14 2.13; C11 3.48 -3.36 2.91; H12 3.03 -4.28 2.50; H13 3.10 -3.24 3.95; H14 4.57 -3.47 2.95; O15 1.73 -2.13 1.89; C16 2.51 -1.25 6.09; H17 2.75 -0.28 6.55; H18 3.37 -1.56 5.48; H19 2.35 -1.98 6.90; C20 1.28 -1.10 5.22; O21 1.47 -0.62 4.06; C22 0.04 -1.49 5.75; H23 0.03 -1.91 6.75; C24 -1.18 -1.40 5.07; C25 -2.44 -1.96 5.69; H26 -3.23 -1.20 5.65; H27 -2.78 -2.82 5.10; H28 -2.28 -2.28 6.73; O29 -1.36 -0.91 3.90; C30 -0.05 1.65 3.26; O31 -0.12 2.72 3.74; C32 -1.68 0.25 1.57; O33 -2.76 0.75 2.03; Ru(s) 1.11 -1.36 0.05; Ru(s) -0.26 0.99 0.03; Ru(s) 2.40 0.99 0.01; Ru(s) 3.81 -1.35 0.09; Ru(s) -1.72 -1.34 0.14; Ru(s) -3.04 1.04 -0.05; H(l) -2.44 -1.90 2.49; H(l) 6.68 -0.78 2.08; H(l) 6.47 -4.10 2.45"}}, "notes": ["On the clean face, the reactants are still whole on both sides of the saddle, so it only changes how they're bound.", "In RPBE the reactant lies above the free molecule at this structure, so barriers and rates from that state mean little there."], "doubts": ["The barrier to getting through the layer from the gas has no estimate here, and may be what limits this step."], "run_times": ["a search for a fragment's layers with the learned potential PET-MAD (200 atoms): 6,570 s on 16 vCPUs (AMD EPYC).", "anneals by molecular dynamics, and relaxations with a learned potential, and not DFT (132 atoms): 77 s on one shared H100.", "relaxations with a learned potential, and not DFT (132 atoms): 1 s on one shared H100.", "rev-vdW-DF2 relaxation of a slab in our DFT code, 4 runs (132 atoms): 134 to 305 s each on 16 vCPUs (AMD EPYC, Intel Xeon).", "rev-vdW-DF2 single point on a slab in our DFT code, with a search for lower electronic states, 3 runs (132 atoms): 60 to 1,192 s each on 16 vCPUs (AMD EPYC).", "a search for a fragment's poses with the learned potential PET-MAD (133 atoms): 1,183 s on 16 vCPUs (AMD EPYC).", "a search for a step's saddles with the learned potential PET-MAD, 3 runs (133 to 165 atoms): 2,497 to 4,847 s each on 16 vCPUs (AMD EPYC).", "a search for a fragment's poses among spectators with the learned potential PET-MAD (165 atoms): 2,531 s on 16 vCPUs (AMD EPYC).", "rev-vdW-DF2 search for a saddle and its ends in our DFT code, with the learned potential PET-MAD choosing the steps (165 atoms): 7,400 s on 16 vCPUs (Intel Xeon).", "r²SCAN+rVV10 single point on a slab in our DFT code, with a search for lower electronic states, 2 runs (132 to 165 atoms): 427 to 504 s each on 16 vCPUs (AMD EPYC).", "optB88-vdW single point on a slab in our DFT code, with a search for lower electronic states, 2 runs (132 to 165 atoms): 153 to 161 s each on 16 vCPUs (AMD EPYC).", "RPBE single point on a slab in our DFT code, with a search for lower electronic states, 2 runs (132 to 165 atoms): 101 to 396 s each on 16 vCPUs (AMD EPYC, Intel Xeon).", "a run of our DFT code that needed more memory (165 atoms): 706 s on 16 vCPUs (AMD EPYC).", "rev-vdW-DF2 single point on a slab in our DFT code, with a search for lower electronic states (165 atoms): 660 s on 32 vCPUs (AMD EPYC).", "rev-vdW-DF2 force constants of an adsorbate by finite differences in our DFT code, 6 runs (165 atoms): 1,295 to 4,198 s each on 16 vCPUs (AMD EPYC, Intel Xeon)."]}